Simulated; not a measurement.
{"formula": "Sr2Rh4AuSn3", "space_group": "P-4m2", "property": "optical response and colour of a metal", "method": {"name": "r²SCAN", "program": "dft", "known_error": "In our tests on 21 metals, its reflectance near 633 nm missed the measured one by 4 percentage points in the median, but by 19 to 28 in copper, TiN and AuAl₂, and in an earlier test by 38 in VN."}, "notes": ["The spectrum is that of independent particles, without local fields or spin–orbit coupling. The free electrons' damping isn't calculated, but taken as 0.1 eV. The transitions between bands are smeared by 0.1 eV, and their lifetimes, which would smooth peaks and dips, are left out.", "A reflectance is a flat surface's at normal incidence, and the colour is that of its mirror reflection in daylight. They and ε are means over polarisations. The film is free-standing and has that mean ε, and the sunlight is AM1.5G. The sphere is far smaller than the wavelength, and a value for a range is a mean over photon energy.", "The lowest plasmon is taken as the first energy at which ε₁ rises through zero with an ε₂ under 2, or under 5 if that zero is sharp. The strongest peak of energy loss can lie far higher. Over 8 eV ε₁ often grazes zero, so the plasmon can be many eV wide, and another zero could have counted. Its energy hasn't been tested against measurement."], "structure": {"cell": {"a": 4.481, "c": 10.846}, "sites": [["Sr", "2g", 0, 0.5, 0.2528], ["Rh", "1a", 0, 0, 0], ["Rh", "1b", 0.5, 0.5, 0], ["Rh", "2g", 0, 0.5, 0.635], ["Au", "1c", 0.5, 0.5, 0.5], ["Sn", "1d", 0, 0, 0.5], ["Sn", "2g", 0, 0.5, 0.8747]], "relaxed_in": "r²SCAN", "starting_structure": "a calculated one from the Alexandria database"}, "values": {"unscreened_plasma_energy_of_free_electrons_eV": 3.14, "least_unscreened_plasma_energy_over_polarisations_eV": 2.32, "polarisation_of_plasmon_and_onset": "across c", "lowest_plasmon_eV": 12.17, "interband_onset_eV": null, "reflectance_percent": {"450 nm": 50, "550 nm": 53, "633 nm": 57, "650 nm": 57}, "permittivity_at_633_nm": {"ε1": -4.9, "ε2": 16}, "interband_ε2": {"0.5 eV": 78, "0.75 eV": 46, "1 eV": 36, "1.25 eV": 27, "1.5 eV": 22, "2 eV": 15, "3 eV": 9.4, "5 eV": 4.6}, "plasmonic_quality_−ε1/ε2_at_633_nm": 0.31, "colour_CIELAB": {"L*": 78, "a*": 1, "b*": 4, "C*": 4}, "sunlight_absorbed_by_an_opaque_piece_percent": 41, "daylight_through_a_10_nm_film_percent": 31, "width_of_hyperbolic_range_eV": 0.0, "absorption_of_a_small_sphere_in_water_um2_per_um3": {"400 to 700 nm": 22, "700 to 1350 nm": 5.9}, "mean_interband_ε2_from_800_to_2500_nm": 39}, "ground_state": {"method": "r²SCAN", "program": "dft", "energy_above_hull_meV_per_atom": 59, "magnetic_order": "none"}, "notes_on_the_results": {"notes": ["The free electrons' plasma energy is 3.14 eV (3.5 across c and 2.3 along c). The plasmon is given for light polarised across c, where the crystal conducts best. That polarisation's ε₁ first rises through zero at 4.54 eV, but with an ε₂ of 4.0 that is too damped to count as a plasmon. With such a loss a zero counts only if its width is under a fifth of its energy, and this one's width is 2.21 eV. The lowest zero that is sharp, or has little loss, is the plasmon at 12.17 eV.", "For light polarised across c, the ε₂ of the transitions between bands is already over 1 at 0.3 eV, the lowest energy that is looked at, so no onset is given. A clear window, in which it stays under 1 just above the plasmon, is looked for only where the plasmon lies under 5 eV.", "At 633 nm, depending on the polarisation, it reflects 55% across c and 60% along c, a contrast of 5 points.", "The absorption of a small sphere of it in water has no strong, clear peak between 0.5 and 5 eV, but rises to 61 μm² per μm³ by 5 eV. The sphere's plasmon needs ε₁ near −3.5 and a small ε₂.", "From 3.66 eV to 4.54 eV, ε₁ is negative for one polarisation and positive for another, and that is the widest of several such stretches. But to count as hyperbolic it has to be larger in size than ε₂ in both, and no such range is 0.05 eV wide. Within that stretch it comes nearest at 4.15 eV, where ε is −0.71 + 4.8i across c and 0.83 + 5.4i along c."]}, "run_times": {"this_property": ["r²SCAN single point with independent-particle optics (10 atoms, 294 k-points, 147-point k-mesh for the optics, 170 bands, k·p interpolation between the k-points): 6.3 min on 4 vCPUs (Intel Xeon)."]}}